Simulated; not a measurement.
{"formula": "TbRh2Si2", "space_group": "I4/mmm", "property": "orbital make-up of the electronic states", "method": {"name": "r²SCAN, with Löwdin's projections of the states", "program": "our DFT code", "known_error": "In our tests on 61 crystals, our DFT code and VASP agreed within 0.05 eV on a centre and 1 point on a share nine times in ten, but another choice of orbitals often changes a share by 10 to 60% of itself, and typically moves a centre by 0.1 eV, or by 0.3 for an early metal's d and 0.7 for a metal's p."}, "notes": ["Our DFT code projects the states on free atoms' orbitals, made orthogonal by Löwdin's method, and our own script averages over energy, so counts and shares are approximate.", "A shell's centre is the mean energy of the middle 80% of its filled states, over all its element's atoms, and its marks are the means around their 10% and 90% points. Its count includes its share of the bonds, so a formally empty shell has one too.", "Energies are from the Fermi level, and states are counted down to −12 eV, or −17 for Tb 5d and Si 3p. A shell may have gaps between its marks, so its centre is a mean and needn't be a level. Weight in a distant band can pull a mark far out, and the centre too.", "Densities of states are of both spins, and are converged to about 5%, except beside narrow peaks and in dips. Those at the Fermi level are averaged over about 0.1 eV, so beside a steep edge they take in its tail.", "The rest of the states lies in shells that aren't named, such as most elements' outer s, or in no orbital, as between the atoms. Most metals' empty p shells aren't projected on, so their neighbours' counts and shares take in part of that weight.", "The d shell of Tb is wide enough to take in part of the neighbours' states, so its weight in the filled states and at the Fermi level can be too high.", "The remaining notes are on the crystal's structure and ground state.", "Tb is calculated as trivalent, with its 4f electrons held in the core, so their moment and levels are left out. Its PAW file is pslibrary's, regenerated with an added f projector that was set by agreement with VASP."], "values": {"filled_shells": {"Tb 5d": {"electrons_per_atom": 2.2, "centre_eV": -2.97, "lower_mark_eV": -8.0, "upper_mark_eV": -0.4}, "Rh 4d": {"electrons_per_atom": 8.4, "centre_eV": -3.46, "lower_mark_eV": -5.7, "upper_mark_eV": -1.6}, "Si 3p": {"electrons_per_atom": 2.8, "centre_eV": -4.01, "lower_mark_eV": -6.6, "upper_mark_eV": -1.2}}, "states_at_the_fermi_level_per_eV_per_atom": 0.43, "mean_states_per_eV_per_atom_in_ranges_from_the_fermi_level": {"−1.5 to 0 eV": 0.43, "−0.3 to 0 eV": 0.39, "0 to 0.3 eV": 0.39, "0 to 1.5 eV": 0.47}, "shares_at_the_fermi_level_percent": {"Rh 4d": 36, "Tb 5d": 32, "Si 3p": 23, "the rest": 9}, "states_at_the_fermi_level_per_eV_per_atom_of_its_element": {"Tb 5d": 0.68, "Rh 4d": 0.39, "Si 3p": 0.25}}, "structure": {"cell": {"a": 4.041, "c": 9.962}, "sites": [["Tb", "2a", 0, 0, 0], ["Rh", "4d", 0, 0.5, 0.25], ["Si", "4e", 0, 0, 0.3774]], "relaxed_in": "r²SCAN", "starting_structure": "a measured one from the Crystallography Open Database"}, "ground_state": {"method": "r²SCAN", "program": "our DFT code", "energy_above_hull_meV_per_atom": 0, "magnetic_order_without_4f_moments": "none"}, "notes_on_the_results": {"notes": ["Within 1.5 eV of the Fermi level the density of states, per eV and atom and averaged over about 0.1 eV, is highest (0.66) at +0.85 eV. Within 1.5 eV of the Fermi level it is lowest (0.32) at −0.30 eV."]}, "run_times": {"this_property": ["Our DFT code, r²SCAN single point with density of states (5 atoms, 10×10×10 k-mesh, 18×18×18 k-mesh for the density of states): 27 s on 4 vCPUs (AMD EPYC)."]}}